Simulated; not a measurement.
{"formula": "Tl2PmSmSe4", "space_group": "P2/m", "property": "refractive index and optical absorption", "method": {"name": "r²SCAN+rVV10 by independent particles, moved to HSE06's gap, without excitons, local fields, phonons or spin–orbit coupling", "program": "our DFT code", "known_error": "We have no test with 4f electrons held in the core, and in our tests on 54 other crystals with direct gaps over 1.2 eV, it missed the refractive index measured below the gap by 3% on average."}, "notes": ["If p, d or f levels of Tl form a band edge, spin–orbit coupling mixes them, which can brighten a weak or forbidden transition, though not one that parity forbids, and can shrink the spread between polarisations. The 4f electrons of Pm and Sm are held in the core, so every transition from or to them is missing, and the real crystal can absorb light below these onsets.", "The onsets share the error of HSE06's gap. In our tests on six semiconductors with 4f electrons in the core, HSE06's gap was narrower than the measured one, mostly an edge of absorption, by 0.35 eV on average and by up to 0.6.", "Coordinates of k are in the reciprocal axes of the conventional cell.", "The remaining notes are on the crystal's structure and ground state.", "Pm and Sm are calculated as trivalent, with their 4f electrons held in the core, so those moments and levels are left out. Their PAW files are pslibrary's, regenerated with an added f projector that was set by agreement with VASP.", "Sm's empty 4f level may really lie below the conduction band, and narrow the gap.", "The gap in r²SCAN+rVV10 is typically 20 to 30% too narrow, by our tests.", "The ground state's values with spin–orbit coupling are our DFT code's without it, plus the changes that VASP finds in r²SCAN, since our DFT code can't add it with our PAW files that hold 4f electrons in the core."], "structure": {"cell": {"a": 7.33, "b": 4.232, "c": 8.055, "beta": 107.65}, "sites": [["Tl", "1a", 0, 0, 0], ["Tl", "1e", 0.5, 0.5, 0], ["Pm", "1f", 0, 0.5, 0.5], ["Sm", "1g", 0.5, 0, 0.5], ["Se", "2m", 0.2387, 0, 0.7117], ["Se", "2n", 0.2645, 0.5, 0.289]], "relaxed_in": "r²SCAN+rVV10", "starting_structure": "a calculated one from the Alexandria database"}, "values": {"refractive_index_at_long_wavelengths": 2.74, "electronic_permittivity": 7.48, "refractive_index_at_589_nm": 3.0, "refractive_index_at_589_nm_by_polarisation": {"along b": 2.98, "along a": 2.98, "perpendicular to the ab plane": 3.05}, "birefringence_at_long_wavelengths": 0.053, "birefringence_at_589_nm": 0.069, "abbe_number": null, "onset_of_direct_absorption_at_1_per_μm_eV": 2.69, "onset_above_band_gap_eV": 1.05, "onset_of_direct_absorption_at_10_per_μm_eV": 3.45, "direct_absorption_at_589_nm_per_μm": 0, "efficiency_of_an_ideal_solar_cell_0.5_μm_thick_by_direct_absorption_percent": 5.0}, "ground_state": {"method": "r²SCAN+rVV10", "program": "our DFT code", "energy_above_hull_meV_per_atom": 0, "magnetic_order_without_4f_moments": "none"}, "notes_on_the_results": {"notes": ["Every transition is moved up by 0.33 eV, which makes the least direct gap 1.75 eV, as in HSE06. The band gap in HSE06 is 1.64 eV, and without phonons nothing is absorbed between the two.", "The transition across r²SCAN+rVV10's least direct gap, at the zone-boundary point k = (0, 0, 0.5), is forbidden or nearly so: its Kane energy 2|p|²/m is under 0.01 eV. The first transition at that point whose mean Kane energy is 1 eV or more lies 1.73 eV higher.", "Direct absorption that is under 1 per μm, but can still matter in a thick piece, begins at the least direct gap of 1.75 eV.", "Some polarisation reaches 1 per μm at 2.65 eV, and at 2.77 eV all of them do, a spread of 0.12 eV. The first polarisation lies perpendicular to the ab plane and the last along b, 90° apart.", "Up to 9 eV, the mean ε₂, smoothed by 0.1 eV, has peaks of 14 at 3.8 eV, 15 at 4.9 eV and 3.4 at 8.2 eV.", "The mean index rises by 0.2688 from 656 to 486 nm, for an Abbe number of 7.5, which doesn't count, since the crystal absorbs at or near those wavelengths.", "Sunlight (AM1.5G) offers 24.4 mA/cm² above the band gap of 1.64 eV, of which a film 500 nm thick on a mirror, with no reflection at its front, absorbs 4.2 by direct transitions. With only the radiative loss of a perfect absorber with that gap, a film's efficiency would be 5.0%."]}, "run_times": {"this_property": ["Our DFT code, HSE06 single point with band energies (8 atoms, 72 k-points, bands at 5 k-points): 3.3 min on 16 vCPUs (Intel Xeon).", "Our DFT code, r²SCAN+rVV10 single point with independent-particle optics (8 atoms, 72 k-points, 36-point k-mesh for the optics, 109 bands, k·p interpolation between the k-points): 2.1 min on 4 vCPUs (Intel Xeon).", "Our DFT code, r²SCAN+rVV10 single point with independent-particle optics (8 atoms, 72 k-points, 1 k-point for the optics, 24 empty bands): 56 s on 4 vCPUs (Intel Xeon).", "Together these used 66 vCPU-minutes."]}}